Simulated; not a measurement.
{"formula": "Hf3Si2", "space_group": "P4/mbm", "property": "relaxed structure and ground state", "method": {"name": "PBE0", "program": "dft", "in_general": "The crystal is relaxed with density functional theory in a plane-wave PAW code, using PBE0, a hybrid functional with a quarter of exact exchange, with spin. DFT starts from a learned potential's guess (PET-MAD or PET-OMat) where that lies near the starting structure, and from the starting structure too where the guess goes far. A few collinear magnetic orders are tried wherever a moment survives, and the relaxation keeps the starting symmetry unless such an order lowers it. All this is at 0 K, for perfectly ordered crystals, without zero-point energy, spin–orbit coupling, a Hubbard U or long-range dispersion forces. Here r²SCAN relaxes each crystal first and searches its magnetic orders. PBE0 then relaxes it again on a coarser k-mesh, and its energy is corrected to the usual mesh by the change that r²SCAN shows between the two. In HSE06, where we tested it, that leaves an error of about 2 meV per atom in an insulator, and up to 20 in a metal. Where both functionals give a crystal no moments and a gap of over 0.15 eV, and r²SCAN shows that the coarser mesh displaces its structure, that is corrected in the same way."}, "notes": ["PBE0 began from r²SCAN's result, and ran on a coarser k-mesh. Its energy is corrected to the usual mesh by the change that r²SCAN shows between the two, which in a metal leaves it uncertain by 5 to 20 meV per atom."], "values": {"volume_Å3_per_atom": 18.05, "density_g_per_cm3": 10.88, "formation_energy_eV_per_atom": -0.861, "band_gap_eV": 0.0, "magnetic_order": "none"}, "structure": {"cell": {"a": 7.006, "c": 3.678}, "sites": [["Hf", "2a", 0, 0, 0], ["Hf", "4h", 0.1726, 0.6726, 0.5], ["Si", "4g", 0.3758, 0.8758, 0]], "relaxed_in": "PBE0", "starting_structure": "a calculated one from the Materials Project", "before_relaxation": {"space_group": "P4/mbm", "cell": {"a": 6.99, "c": 3.663}, "sites": [["Hf", "2a", 0, 0, 0], ["Hf", "4h", 0.1732, 0.6732, 0.5], ["Si", "4g", 0.3764, 0.8764, 0]]}}, "notes_on_the_results": {"notes": ["Relaxed Hf₃Si₂: space group P4/mbm, 10 atoms in the primitive cell, 18.05 Å³ per atom, 10.88 g/cm³", "Neighbours: Hf1 has 4 Si at 2.77 Å and 10 Hf (8 at 3.18 and 2 at 3.68 Å). Hf2 has 6 Si (2 at 2.73 and 4 at 2.80 Å) and 11 Hf at 3.18 to 3.68 Å. Si has 1 Si at 2.46 Å and 8 Hf (2 at 2.73, 2 at 2.77 and 4 at 2.80 Å).", "Formation energy: −0.861 eV per atom, from hcp Hf (space group P6_3/mmc) and Si (space group Fd-3m).", "Magnetism: no moments. No lower state with moments came from a search in r²SCAN.", "r²SCAN had relaxed the crystal to 17.93 Å³ per atom.", "Band gap (PBE0): none, so it is a metal."]}, "run_times": {"this_calculation": ["r²SCAN single point, 10 runs: from 5 s (10 atoms, 64 k-points) to 39 s (20 atoms, 96 k-points, spin-polarised, light settings) on 4 vCPUs, summing to 2.6 min.", "r²SCAN single point, 3 runs (10 atoms, 180 k-points, spin-polarised, light settings): 8 to 14 s each on 16 vCPUs, summing to 31 s.", "r²SCAN single point, 2 runs: 3 s (10 atoms, 450 k-points) and 3 s (20 atoms, 96 k-points, spin-polarised, light settings) on one H100 GPU.", "r²SCAN relaxation, 2 runs (10 atoms, 216 k-points, spin-polarised, 6 steps): 41 to 88 s each on 4 vCPUs.", "PBE0 relaxation (10 atoms, 64 k-points, 5 steps): 4.3 min on 16 vCPUs (AMD EPYC).", "Together these used 96 vCPU-minutes and 6 s of an H100."]}}